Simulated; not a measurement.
{"formula": "Mg6In2N", "space_group": "Fm-3m", "property": "relaxed structure and formation energy", "method": {"name": "r²SCAN", "program": "dft", "known_error": "On alloys and other crystals with few anions or none in our tests, it missed measured formation enthalpies by 0.05 eV per atom and volumes by 1.5% on average. Its competing phases and elements may have used one too. Put on one zero, their energies agreed within 0.13 meV per atom in nine of ten, but about one magnetic run in fifty ended in another state."}, "notes": ["A learned potential took the relaxation's first steps, and DFT finished it. No distortion of lower symmetry was looked for, except any that an order of spins or orbitals brings, so the crystal may be unstable against one.", "The hull is built from a list of measured and predicted phases of these elements, in the same method. Most of those were relaxed by a learned potential and then loosely by DFT, which in a few left the potential's cell as it was.", "The states at the Fermi level are averaged over about 0.1 eV.", "The formation energy is relative to hcp Mg, tetragonal In and N₂ molecules.", "Our list of phases has no other structure of this formula, so none was compared."], "values": {"formation_energy_eV_per_atom": -0.308, "energy_above_hull_meV_per_atom": 38, "cohesive_energy_eV_per_atom": 2.51, "band_gap_eV": 0.0, "states_at_fermi_level_per_eV_per_atom": 0.39, "unenhanced_sommerfeld_coefficient_mJ_per_K2_per_mol_of_atoms": 0.92, "density_g_per_cm3": 3.75, "volume_Å3_per_atom": 19.14, "magnetic_order": "none", "dimensions_of_bonding": 3, "is_polar": false, "nearest_neighbours_Å": {"Mg–N": 2.15, "Mg–In": 3.12}, "neighbours": {"Mg": "1 N at 2.15 Å, 4 Mg at 3.05 Å and 4 In at 3.12 Å", "In": "12 Mg at 3.12 Å [cuboctahedron]", "N": "6 Mg at 2.15 Å [NMg₆ octahedron]"}, "lowest_mixture_of_other_formulas": [{"formula": "Mg5In2", "space_group": "Ibam", "share_of_atoms": 0.389, "formation_energy_eV_per_atom": -0.119, "structure_is_from": "the Materials Project"}, {"formula": "Mg2In", "space_group": "P-62m", "share_of_atoms": 0.333, "formation_energy_eV_per_atom": -0.13, "structure_is_from": "the Materials Project"}, {"formula": "Mg3N2", "space_group": "Ia-3", "share_of_atoms": 0.278, "formation_energy_eV_per_atom": -0.922, "structure_is_from": "the Materials Project"}], "energy_above_that_mixture_meV_per_atom": 38}, "structure": {"cell": {"a": 8.832}, "sites": [["Mg", "24e", 0.244, 0, 0], ["In", "8c", 0.25, 0.25, 0.25], ["N", "4a", 0, 0, 0]], "relaxed_in": "r²SCAN", "before_relaxation": {"source": "a calculated one from the Alexandria database", "space_group": "Fm-3m", "cell": {"a": 8.912}, "sites": [["Mg", "24e", 0.2445, 0, 0], ["In", "8c", 0.25, 0.25, 0.25], ["N", "4a", 0, 0, 0]]}}, "notes_on_the_results": {"notes": ["The relaxed crystal is itself among the listed phases, one from Alexandria.", "No lower state came from starting with parallel or opposed spins. The first, coarse run had moments, which died in the relaxation."]}, "run_times": {"relaxation_and_ground_state": ["The learned potential PET-MAD, first guess at the structure, which DFT may not use (9 atoms): 12 s on 4 vCPUs (AMD EPYC).", "r²SCAN single point, 8 runs: from 5 s (9 atoms, 6×6×6 k-mesh, light settings) to 16 s (18 atoms, 108 k-points, spin-polarised, light settings) on 4 vCPUs (AMD EPYC), summing to 74 s.", "r²SCAN relaxation (9 atoms, 6×6×6 k-mesh, spin-polarised, 4 steps): 5 s on 16 vCPUs (AMD EPYC).", "r²SCAN single point with band energies (9 atoms, 7×7×7 k-mesh, bands at 68 k-points): 12 s on 4 vCPUs (AMD EPYC).", "Together these used 7.9 vCPU-minutes."]}}